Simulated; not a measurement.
{"title": "A matched pair for the selective deposition of Ru: Ru(EtCp)₂, with SiMe₂(C₂H₄CF₃)(NMe₂) as the inhibitor, on Cu(111) and on SiOCH", "precursor": "Ru(EtCp)₂ [bis(ethylcyclopentadienyl)ruthenium]", "inhibitor": "SiMe₂(C₂H₄CF₃)(NMe₂) [(dimethylamino)dimethyl(3,3,3-trifluoropropyl)silane]", "series": ["Selective deposition: Ru(EtCp)₂ [bis(ethylcyclopentadienyl)ruthenium], after each inhibitor, on two surfaces. The first is bare Cu(111), and the second is methylated amorphous SiO₂ (a model of SiOCH), with 2.8 Si–CH₃ and 1.4 OH per nm²"], "method": "Plane-wave PAW DFT, on periodic slabs. Learned potentials quenched any glass and proposed the poses and paths, and r²SCAN+rVV10 refined the lowest, so it gives the structures, bond lengths and charges. The other functionals' energies are single points on those structures, with hybrids only where the slab has a gap. A lower pose or path may exist, and only a few sorts of first reaction were searched. On a layer those were up to three sorts at what is left of the surface, and one attack on the inhibitor.", "known_errors": "Such calculations failed our test of whether they predict a measured selectivity. A kinetic rule, which we fixed beforehand, turned their energies into a call of growth on one surface, on the other, or with no selectivity. It was right for 22 of 50 published cases (44%), where always saying “no selectivity” is right for 25. Of the 25 selective cases it got 6 and had 3 backwards, and it called 9 of the other 25 selective. Where all the functionals agreed it was right for 19 of 38. On 24 further cases it got 11, as does that same guess. This tests the slabs, the energies and that rule together, and says nothing of any one energy's accuracy. The simpler comparisons of rates that are given here weren't tested themselves, and neither they nor the methods' agreement should be read as a forecast of whether or where a film grows. Each surface is one small, ideal patch, which is taken to stay as it is. A rate is that of the most reactive site that was found, however scarce, so a face with few such sites can seem as reactive as one with many. Steps, grain boundaries, dirt, later reactions, the precursor's decomposition in the gas and the growth of nuclei are left out, so a ratio of first steps' rates isn't a film's selectivity. This method's transition states missed our check against measurements: r²SCAN+rVV10 put 18 of 19, mostly of small molecules on silicon and metals, lower against the gas than experiments do, and was off by 0.38 eV on average (76% of their mean size, or 3.7 decades in a rate at 250 °C), and rev-vdW-DF2 by 0.30 eV (59%). A second check judged r²SCAN+rVV10's mean errors by pass marks that we fixed beforehand. Its measurements are mostly of small molecules, and its desorptions mostly of weakly bound ones, near 200 K. The 55 free-energy barriers to desorption from metals were 22% off, mostly too high, which passes, but is no better than guessing one value for all (rev-vdW-DF2 was 30% off, mostly too low, and misses). Without Au and Ag r²SCAN+rVV10's error is 32%, which would miss. The 31 on bare oxides and graphite were 18% off, which passes (rev-vdW-DF2 was 29% off, and misses). The 20 prefactors of desorption were 1.5 decades off, mostly too high, which only just passes, but is no better than guessing one value for all. The 16 free-energy barriers to a first reaction on metals were 26% off, mostly too low, which misses (rev-vdW-DF2 was 26% off, mostly too low, and misses). The 14 free-energy barriers to a layer's decomposition on metals were 51% off, mostly too high, which misses, and is no better than guessing one value for all (rev-vdW-DF2 was 50% off, and misses). The worst was four times too high, in a perfect layer that left its fragments no free site, and 3 more layers gave no value. The 10 chances that a precursor reacts at a collision were 4.2 decades off, too high in 8, which misses, and is no better than guessing one value for all (rev-vdW-DF2 was 4.0 decades off, too high in 8, and misses). About half of those references are our estimates from the dose that saturates a face, whereas the calculation is for its best site. The 12 chances that H₂ or CH₄ reacts at a collision with a metal were 1.6 decades off, too high in 12, which passes (rev-vdW-DF2 was 1.0 decades off, too high in 10, and passes). The 43 full layers' densities were 27% off, which misses. On metals the outcome was right for 42 of 43 molecules that react on heating, and 18 of 27 that leave whole, which misses. Another 5 of its slowest cases hadn't ended. No rate was checked for a precursor of Mo, Ru or Hf, on a native oxide, or for any precursor on a layer. The SiOCH slab may not be in its lowest form. ", "definitions": "Energies are electronic ones, in eV, with no zero-point term. A binding energy, a top and a reaction energy count from the surface and the molecule apart, and are negative where they lie lower. A reaction's top is its highest saddle, or what stands in for one, and its products may lie higher still. Its barrier is that top above the whole molecule's bound state, as it's given. No barrier was searched between that state and the gas or a path's start, so the desorption barrier is taken as the binding's size. A reaction's values are those of the site where its path was followed, and its product may lie lower at another. A table of the fastest reaction's rates takes each method's own fastest at each temperature. But on a layer each reaction's way in from the gas was followed too, and gives the top where it's the harder step. A layer's loss counts from the intact layer, with any co-reactant apart. It's that of one of the better-held molecules, so a weaker one may go sooner, and the last ones later. A method that has no value for it is given r²SCAN+rVV10's in the fates. Those and the uptakes are a freshly dosed layer's, before any co-reactant. A star marks what is bound to the surface, and ·H a molecule or ligand that has taken up a hydrogen.", "rates": {"about": "Rates are by transition-state theory, from each named method's energies on r²SCAN+rVV10's structures, with a value for each temperature. The spread is the range of the methods' logarithms. rev-vdW-DF2 and optB88-vdW are close kin, so their agreement shows little. Gases are ideal, with their translation, rigid rotation, symmetry number and spin. Calculated vibrations are r²SCAN+rVV10's harmonic ones, of the whole molecule and of the surface's light atoms that it engages. A small imaginary one counts as real, and any under 50 cm⁻¹ is raised to that. Estimated vibrations come from a rule of ours, which turns a gas's rigid motions into soft vibrations and is fitted to calculated ones, so their prefactors are only typical ones. On 919 calculated states, most of them outside that fit, it misses the free energy's thermal part by 12% on average (about 13-fold in a rate at 280 °C), and by far more with bulky ligands, so it's shifted to match a like calculated state where there is one. For a bulky precursor that is bonded or reacting on an insulator's layer, that shift instead comes from fits of ours to how tightly its structure is held, made on about 4,000 calculated states. With each face left out in turn, they miss those states' thermal part by 5% on average (about threefold in a rate at 250 °C). They're less sure in the most crowded states, and at a top that is no saddle. Every site is taken to cover 0.2 nm², to match the calculated one, to ignore its neighbours and to trap each molecule that strikes it while it's empty. Desorption follows from that by detailed balance. “At once” marks a constant over kT/h, about 10¹³ s⁻¹, where this theory fails and no spread is given. A reaction's rate is how fast an unreacted site is converted for good, if that were its only reaction. A product can fall back until its by-product leaves, or until a further step uses it up, which is assumed to take a second. Only the time that a site spends unreacted is counted, so a rate can exceed that step's. A layer's group that leaves as a molecule counts as lost only once it's in the gas. An H atom that splits off an arriving molecule on a metal is assumed not to return. The rate includes the wait for a molecule, so it can't exceed the collisions, and methods that all reach that limit may still differ on the barrier. Tunnelling, other conformers and a weakly bound molecule's free gliding are left out, so the spread isn't the whole error. These are single steps on an ideal face, and not rates of growth.", "celsius": [150, 250, 350], "pressures_Pa": {"precursor": 10, "inhibitor": 100}}, "surfaces": {"Cu(111)": {"is": "bare Cu(111)", "work_function_eV": {"r²SCAN+rVV10": 4.93}}, "SiOCH": {"is": "methylated amorphous SiO₂ (a model of SiOCH), with 2.8 Si–CH₃ and 1.4 OH per nm²", "note": "This is one patch of 1.5 nm² of one glass, whose sites differ from each other and from other patches'. It has strained small rings, and hollows about 5 Å deep. Its methyls are all on top, where a real low-k film also has them inside, and often pores.", "slab's_band_edges_from_the_vacuum_eV": {"r²SCAN+rVV10": {"highest_filled": -7.73, "lowest_empty": -1.43}, "HSE06-D3(BJ)": {"highest_filled": -8.57, "lowest_empty": -1.24}}}}, "precursor_on_the_clean_surfaces": {"Cu(111)": {"cell": "0.88 nm², 64 atoms before the gas, 4×4 k-points and 510 eV", "whole_molecule": {"held_by": "no bond or hydrogen bond, going by distances", "shortest_distances_Å": {"its H to the face's Cu": 2.29}, "bader_charge_of_the_bound_molecule_e": -0.06, "binding_energy_eV": {"r²SCAN+rVV10": -1.11, "rev-vdW-DF2": -0.88, "optB88-vdW": -1.16, "spread": "0.28 eV (25%)"}, "vibrations": "calculated", "desorption": {"log10_prefactor_per_second_at_250_C": 16.8, "log10_rate_constant_per_second": {"r²SCAN+rVV10": [4.1, 6.6, 8.2], "rev-vdW-DF2": [6.8, 8.8, 10.0], "optB88-vdW": [3.6, 6.1, 7.8], "spread": [3.2, 2.7, 2.2]}}}, "fastest_reaction_by_r²SCAN+rVV10_at_250_C": {"equation": "Ru(EtCp)₂ → C₁₄H₁₇Ru* + H*, by C–H scission", "doubts": ["Some of these results are doubtful; see the notes after them."], "sort": "scission of one of its C–H bonds", "lengths_at_its_top_Å": {"C–H, parting": 1.61}, "bader_charge_of_the_gas's_atoms_at_its_end_e": -0.65, "barrier_eV": {"r²SCAN+rVV10": 1.07, "rev-vdW-DF2": 1.22, "optB88-vdW": 1.33, "spread": "0.26 eV (24%)"}, "top_eV": {"r²SCAN+rVV10": -0.04, "rev-vdW-DF2": 0.34, "optB88-vdW": 0.17, "spread": "0.38 eV"}, "reaction_energy_eV": {"r²SCAN+rVV10": -1.02, "rev-vdW-DF2": -0.47, "optB88-vdW": -0.62, "spread": "0.55 eV (54%)"}, "vibrations": "calculated and estimated", "log10_prefactor_per_second_at_250_C": 12.4, "notes_on_the_results": {"doubts": ["By r²SCAN+rVV10 at 250 °C its H could return within a second, so its rate holds only if that H is carried off.", "On its path the molecule comes near its periodic image, so the values include that contact."]}}, "log10_rate_of_the_fastest_reaction_per_site_per_second": {"r²SCAN+rVV10": [1.4, 1.3, 1.0], "rev-vdW-DF2": [-2.8, -2.4, -2.1], "optB88-vdW": [-1.5, -0.8, -0.7], "spread": [4.2, 3.7, 3.1]}, "other_reactions": [{"equation": "Ru(EtCp)₂ → Ru(EtCp)* + EtCp*", "doubts": ["Its top is the highest structure on the lowest way through all that DFT's search calculated, and may be no true saddle.", "Some of these results are doubtful; see the notes after them."], "r²SCAN+rVV10": {"reaction_energy_eV": -0.8}, "notes_on_the_results": {"doubts": ["At 250 °C its product mostly falls back.", "On its path the molecule comes near its periodic image, so the values include that contact."]}}]}, "SiOCH": {"cell": "1.45 nm², 109 atoms before the gas, 1×1 k-points and 540 eV", "whole_molecule": {"held_by": "no bond or hydrogen bond, going by distances", "shortest_distances_Å": {"its C to the face's H": 2.1}, "bader_charge_of_the_bound_molecule_e": 0.03, "binding_energy_eV": {"r²SCAN+rVV10": -0.84, "rev-vdW-DF2": -0.77, "optB88-vdW": -1.1, "HSE06-D3(BJ)": -0.97, "ωB97M-V": -0.9, "spread": "0.33 eV (39%)"}, "vibrations": "calculated", "desorption": {"log10_prefactor_per_second_at_250_C": 17.3, "log10_rate_constant_per_second": {"r²SCAN+rVV10": [8.6, 10.3, 11.4], "rev-vdW-DF2": [9.3, 10.9, 11.9], "optB88-vdW": [5.5, 7.8, 9.3], "HSE06-D3(BJ)": [7.0, 9.0, 10.3], "ωB97M-V": [7.8, 9.6, 10.8], "spread": [3.8, 3.1, 2.6]}}}, "fastest_reaction_by_r²SCAN+rVV10_at_250_C": {"equation": "O–H* + Ru(EtCp)₂ → O–Ru(EtCp)* + EtCpH", "doubts": ["Some of these results are doubtful; see the notes after them."], "sort": "exchange of its EtCp with the face's O–H", "lengths_at_its_top_Å": {"O–H, parting": 1.24, "H–C, forming": 1.35, "Ru–O, forming": 2.17}, "barrier_eV": {"r²SCAN+rVV10": 2.02, "rev-vdW-DF2": 1.98, "optB88-vdW": 1.91, "HSE06-D3(BJ)": 2.21, "ωB97M-V": 2.35, "spread": "0.44 eV (22%)"}, "top_eV": {"r²SCAN+rVV10": 1.18, "rev-vdW-DF2": 1.2, "optB88-vdW": 0.81, "HSE06-D3(BJ)": 1.24, "ωB97M-V": 1.44, "spread": "0.63 eV (53%)"}, "reaction_energy_with_the_by_product_in_the_gas_eV": {"r²SCAN+rVV10": 1.98, "rev-vdW-DF2": 1.89, "optB88-vdW": 1.57, "HSE06-D3(BJ)": 1.96, "ωB97M-V": 2.02, "spread": "0.45 eV (23%)"}, "desorption_barrier_of_the_by_product_eV": {"r²SCAN+rVV10": 1.73, "rev-vdW-DF2": 1.62, "optB88-vdW": 1.71, "HSE06-D3(BJ)": 1.57, "ωB97M-V": 1.57, "spread": "0.16 eV (9%)"}, "vibrations": "calculated", "log10_prefactor_per_second_at_250_C": 12.2, "notes_on_the_results": {"doubts": ["A stretch of its way has no located saddle, and a higher one may lie there."]}}, "log10_rate_of_the_fastest_reaction_per_site_per_second": {"r²SCAN+rVV10": [-18.6, -14.5, -11.5], "rev-vdW-DF2": [-17.8, -13.6, -10.9], "optB88-vdW": [-13.9, -10.6, -8.3], "HSE06-D3(BJ)": [-18.7, -14.3, -11.4], "ωB97M-V": [-19.5, -15.1, -12.5], "spread": [5.6, 4.5, 4.2]}}}, "inhibitor_on_the_clean_surfaces": {"Cu(111)": {"cell": "0.88 nm², 64 atoms before the gas, 4×4 k-points and 570 eV", "doubts": ["Some of these results are doubtful; see the notes after them."], "whole_molecule": {"held_by": "no bond or hydrogen bond, going by distances", "shortest_distances_Å": {"its N to the face's Cu": 2.35}, "its_most_stretched_bond": "Si–N, by 4%", "bader_charge_of_the_bound_molecule_e": -0.04, "binding_energy_eV": {"r²SCAN+rVV10": -1.13, "rev-vdW-DF2": -0.79, "optB88-vdW": -1.02, "spread": "0.34 eV (30%)"}, "vibrations": "calculated", "desorption": {"log10_prefactor_per_second_at_250_C": 19.3, "log10_rate_constant_per_second": {"r²SCAN+rVV10": [6.6, 9.0, 10.7], "rev-vdW-DF2": [10.7, 12.4, "at once"], "optB88-vdW": [7.9, 10.1, 11.6], "spread": [4.1, 3.4, null]}}}, "fastest_reaction_by_r²SCAN+rVV10_at_250_C": {"equation": "SiMe₂(C₂H₄CF₃)(NMe₂) → C₇H₁₅F₃NSi* + H*, by C–H scission", "doubts": ["Some of these results are doubtful; see the notes after them."], "sort": "scission of one of its C–H bonds", "lengths_at_its_top_Å": {"C–H, parting": 2.1}, "bader_charge_of_the_gas's_atoms_at_its_end_e": -0.3, "barrier_eV": {"r²SCAN+rVV10": 1.01, "rev-vdW-DF2": 0.89, "optB88-vdW": 0.96, "spread": "0.12 eV (12%)"}, "top_eV": {"r²SCAN+rVV10": -0.12, "rev-vdW-DF2": 0.1, "optB88-vdW": -0.06, "spread": "0.22 eV (183%)"}, "reaction_energy_eV": {"r²SCAN+rVV10": -0.41, "rev-vdW-DF2": -0.08, "optB88-vdW": -0.24, "spread": "0.33 eV (80%)"}, "vibrations": "calculated", "log10_prefactor_per_second_at_250_C": 13.4, "notes_on_the_results": {"doubts": ["By r²SCAN+rVV10 at 250 °C its H could return within a second, so its rate holds only if that H is carried off.", "On its path the molecule comes near its periodic image, so the values include that contact."]}}, "log10_rate_of_the_fastest_reaction_per_site_per_second": {"r²SCAN+rVV10": [1.5, 1.0, 0.7], "rev-vdW-DF2": [-1.2, -1.2, -1.1], "optB88-vdW": [0.7, 0.4, 0.2], "spread": [2.7, 2.2, 1.8]}, "other_reactions": [{"equation": "SiMe₂(C₂H₄CF₃)(NMe₂) → SiMe₂(C₂H₄CF₃)* + NMe₂*", "doubts": ["Some of these results are doubtful; see the notes after them."], "r²SCAN+rVV10": {"reaction_energy_eV": -0.61}, "notes_on_the_results": {"doubts": ["At 250 °C its product mostly falls back.", "On its path the molecule comes near its periodic image, so the values include that contact."]}}], "notes_on_the_results": {"doubts": ["The bound molecule comes within 2.6 Å of its periodic image, so its energy includes that contact."]}}, "SiOCH": {"cell": "1.45 nm², 109 atoms before the gas, 1×1 k-points and 570 eV", "whole_molecule": {"held_by": "1 hydrogen bond between its N and the face's H", "shortest_distances_Å": {"its N to the face's H": 1.65}, "bader_charge_of_the_bound_molecule_e": 0.07, "binding_energy_eV": {"r²SCAN+rVV10": -0.93, "rev-vdW-DF2": -0.88, "optB88-vdW": -1.15, "HSE06-D3(BJ)": -0.96, "ωB97M-V": -0.91, "spread": "0.27 eV (29%)"}, "vibrations": "calculated", "desorption": {"log10_prefactor_per_second_at_250_C": 18.8, "log10_rate_constant_per_second": {"r²SCAN+rVV10": [8.9, 10.8, 12.1], "rev-vdW-DF2": [9.5, 11.3, 12.5], "optB88-vdW": [6.2, 8.7, 10.3], "HSE06-D3(BJ)": [8.6, 10.5, 11.9], "ωB97M-V": [9.1, 11.0, 12.2], "spread": [3.3, 2.6, 2.2]}}}, "fastest_reaction_by_r²SCAN+rVV10_at_250_C": {"equation": "O–H* + SiMe₂(C₂H₄CF₃)(NMe₂) → O–SiMe₂(C₂H₄CF₃)* + HNMe₂", "sort": "exchange of its NMe₂ with the face's O–H", "lengths_at_its_top_Å": {"O–H, parting": 1.6, "H–N, forming": 1.06, "Si–O, forming": 2.43}, "barrier_eV": {"r²SCAN+rVV10": 0.51, "rev-vdW-DF2": 0.5, "optB88-vdW": 0.44, "HSE06-D3(BJ)": 0.56, "ωB97M-V": 0.45, "spread": "0.12 eV (24%)"}, "top_eV": {"r²SCAN+rVV10": -0.42, "rev-vdW-DF2": -0.38, "optB88-vdW": -0.72, "HSE06-D3(BJ)": -0.39, "ωB97M-V": -0.46, "spread": "0.34 eV (81%)"}, "reaction_energy_with_the_by_product_in_the_gas_eV": {"r²SCAN+rVV10": -1.23, "rev-vdW-DF2": -1.11, "optB88-vdW": -1.38, "HSE06-D3(BJ)": -1.27, "ωB97M-V": -1.26, "spread": "0.27 eV (22%)"}, "desorption_barrier_of_the_by_product_eV": {"r²SCAN+rVV10": 0.36, "rev-vdW-DF2": 0.33, "optB88-vdW": 0.46, "HSE06-D3(BJ)": 0.37, "ωB97M-V": 0.37, "spread": "0.13 eV (36%)"}, "vibrations": "calculated", "log10_prefactor_per_second_at_250_C": 11.3}, "log10_rate_of_the_fastest_reaction_per_site_per_second": {"r²SCAN+rVV10": [1.1, 0.4, -0.1], "rev-vdW-DF2": [0.6, 0.0, -0.4], "optB88-vdW": [4.5, 3.2, 2.3], "HSE06-D3(BJ)": [0.7, 0.1, -0.3], "ωB97M-V": [1.5, 0.8, 0.2], "spread": [3.9, 3.2, 2.7]}}}, "inhibitor_layers": {"Cu(111)": {"no_layer": "No layer was built, since by r²SCAN+rVV10 the whole molecule leaves within a second even at 100 °C, and no reaction that was found would leave a lasting product within an hour at 1 kPa and up to 400 °C."}, "SiOCH": {"form": "a layer of SiC₅H₁₀F₃ from SiMe₂(C₂H₄CF₃)(NMe₂), held by Si–O bonds, in place of some of the face's H (SiMe₂(C₂H₄CF₃)(NMe₂) + H* → SiC₅H₁₀F₃* + C₂H₇N)", "doubts": ["Some of these results are doubtful; see the notes after them."], "molecules_in_the_cell": 1, "molecules_per_nm2": 0.7, "height_Å": 3.5, "bonds_to_the_face": {"Si–O": {"for_each_molecule": 1.0, "mean_Å": 1.64}}, "share_of_the_face_hidden_from_above": 0.3, "widest_opening_from_above_Å": 8.3, "face's_protons_left_in_the_cell": {"O–H": 1}, "energy_of_adding_the_first_eV": {"r²SCAN+rVV10": -1.22, "rev-vdW-DF2": -1.11, "optB88-vdW": -1.38, "HSE06-D3(BJ)": -1.27, "ωB97M-V": -1.26, "spread": "0.27 eV (22%)"}, "notes_on_the_results": {"doubts": ["The layer that we call full hides 30% of the face, not counting the face's own groups, and has an opening 8.3 Å wide. One more molecule can be added, and only our criterion on its energy stops the layer there."]}}}, "precursor_on_a_full_layer": {"SiOCH": {"cell": "1.45 nm², with 127 atoms in the slab and its layer, 1×1 k-points and a cutoff of 570 eV", "whole_molecule": {"held_by": "no bond or hydrogen bond, going by distances", "shortest_distances_Å": {"its H to the face's H": 2.17}, "height_of_its_Ru_above_the_undisturbed_layer's_highest_heavy_atom_Å": 0.3, "bader_charge_of_the_bound_molecule_e": 0.01, "binding_energy_eV": {"r²SCAN+rVV10": -0.71, "rev-vdW-DF2": -0.67, "optB88-vdW": -1.0, "HSE06-D3(BJ)": -0.8, "ωB97M-V": -0.82, "spread": "0.33 eV (46%)"}, "vibrations": "estimated", "desorption": {"log10_prefactor_per_second_at_250_C": 18.2, "log10_rate_constant_per_second": {"r²SCAN+rVV10": [11.1, 12.5, "at once"], "rev-vdW-DF2": [11.6, 12.9, "at once"], "optB88-vdW": [7.6, 9.7, 11.0], "HSE06-D3(BJ)": [10.1, 11.7, 12.7], "ωB97M-V": [9.8, 11.4, 12.5], "spread": [4.0, 3.2, null]}}}, "fastest_reaction_by_r²SCAN+rVV10_at_250_C": {"equation": "O–H* + Ru(EtCp)₂ → O–Ru(EtCp)* + EtCpH", "doubts": ["Some of these results are doubtful; see the notes after them."], "sort": "exchange of its EtCp with the face's O–H", "lengths_at_its_top_Å": {"O–H, parting": 1.23, "H–C, forming": 1.38, "Ru–O, forming": 2.14}, "barrier_eV": {"r²SCAN+rVV10": 2.58, "rev-vdW-DF2": 2.58, "optB88-vdW": 2.49, "HSE06-D3(BJ)": 2.79, "ωB97M-V": 2.91, "spread": "0.42 eV (16%)"}, "top_eV": {"r²SCAN+rVV10": 1.86, "rev-vdW-DF2": 1.91, "optB88-vdW": 1.49, "HSE06-D3(BJ)": 1.99, "ωB97M-V": 2.09, "spread": "0.60 eV (32%)"}, "reaction_energy_with_the_by_product_in_the_gas_eV": {"r²SCAN+rVV10": 2.49, "rev-vdW-DF2": 2.47, "optB88-vdW": 2.13, "HSE06-D3(BJ)": 2.48, "ωB97M-V": 2.49, "spread": "0.36 eV (14%)"}, "desorption_barrier_of_the_by_product_eV": {"r²SCAN+rVV10": 1.48, "rev-vdW-DF2": 1.46, "optB88-vdW": 1.55, "HSE06-D3(BJ)": 1.31, "ωB97M-V": 1.35, "spread": "0.24 eV (16%)"}, "vibrations": "estimated", "log10_prefactor_per_second_at_250_C": 12.4, "notes_on_the_results": {"doubts": ["Its saddle wasn't followed down to the reactants and the products.", "Other bonds changed too, or an inhibitor was pushed up, and the energies include that."]}}, "log10_rate_of_the_fastest_reaction_per_site_per_second": {"r²SCAN+rVV10": [-25.2, -19.9, -16.8], "rev-vdW-DF2": [-25.0, -20.1, -17.1], "optB88-vdW": [-20.9, -16.4, -13.7], "HSE06-D3(BJ)": [-25.4, -20.8, -17.7], "ωB97M-V": [-26.4, -21.8, -18.6], "spread": [5.5, 5.4, 4.9]}}}, "precursor_on_a_layer_with_one_molecule_missing": {"SiOCH": "The cell holds one molecule, so this is the clean surface."}, "comparison": {"about": "These are calculated steps on ideal slabs, and no forecast of whether or where a film grows, even where the methods agree. A rule that we built on such steps called 22 of 50 published cases of selective deposition rightly (44%), where always saying “no selectivity” gets 25. What follows comes from the same states as the rates above. The precursor's uptake is how often an empty site gains it for at least a second. Where the bound molecule stays that long, every collision is assumed to count, less any that a calculated saddle before that state turns back. Otherwise it's the collisions times the chance of its likeliest reaction that leaves its central atom there. It has a range where a product can fall back or carry that atom off, or where the whole molecule, if it ignored its neighbours, would fill most sites but leaves within a second, as the further step that uses that state up takes a second or no time. Where r²SCAN+rVV10 has a by-product leave within that second, its calculated exit is the further step, and gives no range. By our own criterion the inhibitor stays where a lone molecule takes the layer's form within 100 s at 100 Pa, and then can't return to the gas within a second. A form that loses an H to a metal, or an acidic one to a bare metallic nitride's N or a metal's adsorbed O (whose hop to the metal is assumed), stays instead unless it's over 0.2 eV uphill in free energy, with that H adsorbed or gone as H₂ at 0.1 Pa, and always where we lack the H's energy. The layer is then taken to be complete, unless heat removes one of its molecules, or takes one over the top of a scission on a metal (other than a β hydrogen's), within a second, which may only thin it, and the precursor then has no rate. Nor has it where a form that wouldn't last crosses such a top, or loses one of two fragments other than H, sooner than it returns to the gas. Otherwise, where no form stays the surface is taken to be clean, though a few molecules may still break there, and where only another form does, whose layer wasn't calculated, the precursor has no rate. A layer is full by our own cut-off on what a further molecule gains, and a missing molecule's site is as it was before the inhibitor came. Further bonds, cross-links and reactions of a molecule's leftover ligands are left out, and only a few sorts of loss were searched. A form that has given off a by-product is assumed not to return, though on a hydroxylated oxide it might, by taking a neighbouring OH's proton.", "the_inhibitor's_fate": {"Cu(111)": {"r²SCAN+rVV10": ["reacts too slowly to stay", "doesn't stay", "doesn't stay"], "rev-vdW-DF2": ["reacts too slowly to stay", "doesn't stay", "doesn't stay"], "optB88-vdW": ["reacts too slowly to stay", "doesn't stay", "doesn't stay"]}, "SiOCH": {"note": "These leave out its decomposition, which has no calculated rate.", "r²SCAN+rVV10": ["stays", "stays", "stays"], "rev-vdW-DF2": ["stays", "stays", "stays"], "optB88-vdW": ["stays", "stays", "stays"], "HSE06-D3(BJ)": ["stays", "stays", "stays"], "ωB97M-V": ["stays", "stays", "stays"]}}, "log10_of_the_precursor's_uptake_on_Cu(111)_over_that_on_SiOCH": {"without the inhibitor": {"r²SCAN+rVV10": ["16.4 to 22.8", 15.8, 12.6], "rev-vdW-DF2": ["12.1 to 15.0", 11.2, 8.9], "optB88-vdW": ["9.4 to 18.1", 9.8, 7.6], "spread": [7.8, 6.0, 5.0]}}, "at_250_C": {"the inhibitor": "By r²SCAN+rVV10, on Cu(111) the inhibitor doesn't stay, and on SiOCH it stays. On SiOCH one more molecule would still lower the free energy, by about 0.3 eV, so a real layer may be denser, and may block better. On SiOCH the layer that we call full hides only 30% of the face, not counting any groups of the face's own. On SiOCH no rate is given for the layer's loss by heat or H₂.", "without the inhibitor": "By r²SCAN+rVV10, on Cu(111) the precursor is taken up by reacting (Ru(EtCp)₂ → C₁₄H₁₇Ru* + H*, by C–H scission), at about 10^1 s⁻¹. On Cu(111) that holds only if the H that it loses doesn't return. On SiOCH the precursor is taken up by reacting (O–H* + Ru(EtCp)₂ → O–Ru(EtCp)* + EtCpH), at under 10^-10 s⁻¹. On SiOCH part of that reaction's way has no calculated top, so the rate may be too high. Its calculated uptake is at least tenfold faster on Cu(111) by all 3 methods."}}, "run_times": {"about": "Measured hours of all the calculations that this pair draws on, most of which other records share. A card is a GPU.", "programs": ["dft", "dft", "PET-MAD-S 1.6.0", "dft-python", "simple-dftd3 1.7"], "r²SCAN+rVV10": {"core_hours": 1195.02, "card_hours": 0.04}, "rev-vdW-DF2": {"core_hours": 60.82}, "optB88-vdW": {"core_hours": 55.65}, "HSE06-D3(BJ)": {"core_hours": 29.28, "card_hours": 0.04}, "ωB97M-V": {"core_hours": 103.51, "card_hours": 0.1}, "searches, and other runs": {"core_hours": 334.25, "card_hours": 0.12}}}